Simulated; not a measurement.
{"material": "Al₀.₀₆₂₅Ga₀.₉₃₇₅N/Al₀.₃₁₂₅Ga₀.₆₈₇₅N on ZnO(0001)", "family": "junctions of wurtzite nitrides and oxides", "design": {"substrate": "ZnO", "face": "0001", "first": "Al0.0625Ga0.9375N", "second": "Al0.3125Ga0.6875N"}, "junction": "Al₀.₀₆₂₅Ga₀.₉₃₇₅N/Al₀.₃₁₂₅Ga₀.₆₈₇₅N on ZnO(0001)", "substrate": "ZnO", "face": "0001", "method": "VASP. Each layer is strained to the substrate's lattice and relaxed in r²SCAN+rVV10. Its band edges are HSE06's, plus the shift that spin–orbit coupling gives the valence edge in r²SCAN. A superlattice of the two, relaxed in r²SCAN, lines them up. An alloy's conduction edge is the centre of its lowest unfolded valley.", "check_against_measurements": {"summary": "Against ten measured wurtzite junctions, all with GaN or ZnO as one side, changes in the barrier for holes were worse than predicting none. That comes from ScAlN on GaN, which missed a second-hand value (Jin et al., 2020, as quoted by Lonergan et al., 2026) by 0.79 eV. Our DFT code gives the same barrier within 0.01, and the cause is unchecked. Scandium was left out of these rules after that was seen. The other nine missed by 0.07 on average, where their measured barriers average only 0.11 and none is over 0.25, so they miss the bar too. Of four barriers for electrons, two came out at about half the measured value, and one at over twice it. Larger barriers are unchecked, and the gaps weren't scored.", "properties": {"barrier for electrons": {"bar": "missed, with only four measured junctions against the six needed, which were 0.18 eV off on barriers that average 0.33", "least_change_taken_as_resolved": "0.35 eV"}, "barrier for holes": {"bar": "missed, with an error in a change of 0.25 eV, or 0.09 without one junction with scandium, where predicting no change has 0.17 and the bar is half of that", "least_change_taken_as_resolved": "0.35 eV"}}, "failed": {"barrier for holes, counting one junction with scandium, which was then left out of the family": "an error in a change of 0.25 eV, against a bar of 0.09 and 0.17 for predicting no change"}}, "limits": "The atoms are at rest and the interfaces abrupt. Each layer is taken as coherent and uniform, whether or not it could be grown so. This method's gaps are mostly too small, by up to about 0.3 eV in cubic III–V compounds, 0.5 in cubic II–VI ones and 0.9 in ZnO, so it can close a narrow gap that is really open. On this polar face the layers' polarisation gives them fields. The barriers are the steps at the interfaces, without those. An alloy's small cell can split its top valence bands without any strain, which lifts its valence edge. The small cell also mixes the valleys, so the conduction edge can lie 0.3 eV above the cell's lowest level, and is then uncertain by about 0.1. The line-up is the mean over two cuts of the alloy's cell, of which the first is shown.", "definition": "A barrier is the step in energy that a carrier meets in passing from the first layer into the second, as the mean of the superlattice's two interfaces. For electrons it is the second layer's conduction edge less the first's, and for holes the first layer's valence edge less the second's.", "barriers_eV": {"HSE06": {"electrons": 0.272, "holes": 0.139}, "HSE06 with spin–orbit coupling": {"electrons": 0.272, "holes": 0.14}}, "alignment_as_calculated": "of type I, with both carriers in the first layer, though its smaller barrier is near enough to zero for the method's error to change the type", "fields_along_0001_in_the_superlattices_layers_MV_per_cm": [-1.2, 1.0], "first_layer": {"material": "Al0.0625Ga0.9375N", "cell": "one special quasirandom structure of 32 atoms", "unstrained_a_by_Vegards_law_A": 3.177, "mean_strain_in_plane_percent": 1.61, "strain_along_growth_axis_percent": -0.73, "mean_tensile_stress_in_plane_GPa": 7.0, "mean_bond_lengths_A": {"Al–N": 1.912, "Ga–N": 1.963}, "band_gap_eV": {"HSE06": 3.141, "HSE06 with spin–orbit coupling": 3.141}, "HSE06_valleys_above_conduction_edge_eV": {"Γ": [0.0], "U": [2.23, 2.23, 2.23], "M": [2.93, 2.93, 2.93], "K": [3.29]}, "r2SCAN_splitting_of_top_two_valence_bands_by_strain_and_the_cells_low_symmetry_eV": 0.094, "structure_before_relaxing": {"cell_A": [[6.456, 0.0, 0.0], [-3.228, 5.591, 0.0], [0.0, 0.0, 10.238]], "symbols": ["Al", "N", "Ga", "N", "Ga", "N", "Ga", "N", "Ga", "N", "Ga", "N", "Ga", "N", "Ga", "N", "Ga", "N", "Ga", "N", "Ga", "N", "Ga", "N", "Ga", "N", "Ga", "N", "Ga", "N", "Ga", "N"], "positions_A": [[0.0, 1.864, 1.28], [0.0, 1.864, 3.199], [1.614, 0.932, 3.839], [1.614, 0.932, 0.64], [0.0, 1.864, 6.399], [0.0, 1.864, 8.318], [1.614, 0.932, 8.958], [1.614, 0.932, 5.759], [-1.614, 4.659, 1.28], [-1.614, 4.659, 3.199], [0.0, 3.727, 3.839], [0.0, 3.727, 0.64], [-1.614, 4.659, 6.399], [-1.614, 4.659, 8.318], [0.0, 3.727, 8.958], [0.0, 3.727, 5.759], [3.228, 1.864, 1.28], [3.228, 1.864, 3.199], [4.842, 0.932, 3.839], [4.842, 0.932, 0.64], [3.228, 1.864, 6.399], [3.228, 1.864, 8.318], [4.842, 0.932, 8.958], [4.842, 0.932, 5.759], [1.614, 4.659, 1.28], [1.614, 4.659, 3.199], [3.228, 3.727, 3.839], [3.228, 3.727, 0.64], [1.614, 4.659, 6.399], [1.614, 4.659, 8.318], [3.228, 3.727, 8.958], [3.228, 3.727, 5.759]]}, "structure_after_relaxing": {"cell_A": [[6.456, 0.0, 0.0], [-3.228, 5.591, 0.0], [0.0, 0.0, 10.261]], "symbols": ["Al", "N", "Ga", "N", "Ga", "N", "Ga", "N", "Ga", "N", "Ga", "N", "Ga", "N", "Ga", "N", "Ga", "N", "Ga", "N", "Ga", "N", "Ga", "N", "Ga", "N", "Ga", "N", "Ga", "N", "Ga", "N"], "positions_A": [[0.0, 1.864, 1.266], [0.0, 1.864, 3.167], [1.608, 0.935, 3.824], [1.578, 0.953, 0.674], [0.0, 1.864, 6.4], [0.0, 1.864, 8.352], [1.612, 0.933, 8.974], [1.612, 0.933, 5.781], [-1.613, 4.66, 1.267], [-1.614, 4.659, 3.221], [-0.0, 3.721, 3.824], [0.0, 3.686, 0.674], [-1.612, 4.66, 6.398], [-1.611, 4.661, 8.357], [-0.0, 3.725, 8.974], [-0.0, 3.725, 5.781], [3.228, 1.863, 1.267], [3.228, 1.864, 3.221], [4.848, 0.935, 3.824], [4.878, 0.953, 0.674], [3.228, 1.862, 6.398], [3.228, 1.86, 8.357], [4.844, 0.933, 8.974], [4.844, 0.933, 5.781], [1.613, 4.66, 1.267], [1.614, 4.659, 3.221], [3.228, 3.727, 3.833], [3.228, 3.727, 0.655], [1.612, 4.66, 6.398], [1.611, 4.661, 8.357], [3.228, 3.727, 8.964], [3.228, 3.727, 5.79]]}}, "second_layer": {"material": "Al0.3125Ga0.6875N", "cell": "one special quasirandom structure of 32 atoms", "unstrained_a_by_Vegards_law_A": 3.157, "mean_strain_in_plane_percent": 2.25, "strain_along_growth_axis_percent": -0.98, "mean_tensile_stress_in_plane_GPa": 9.8, "mean_bond_lengths_A": {"Al–N": 1.919, "Ga–N": 1.967}, "band_gap_eV": {"HSE06": 3.552, "HSE06 with spin–orbit coupling": 3.553}, "HSE06_valleys_above_conduction_edge_eV": {"Γ": [0.0], "U": [1.97, 1.96, 1.97], "M": [2.52, 2.52, 2.54], "K": [2.86]}, "r2SCAN_splitting_of_top_two_valence_bands_by_strain_and_the_cells_low_symmetry_eV": 0.155, "structure_before_relaxing": {"cell_A": [[6.456, 0.0, 0.0], [-3.228, 5.591, 0.0], [0.0, 0.0, 10.094]], "symbols": ["Al", "N", "Ga", "N", "Al", "N", "Ga", "N", "Al", "N", "Ga", "N", "Ga", "N", "Ga", "N", "Ga", "N", "Al", "N", "Ga", "N", "Ga", "N", "Al", "N", "Ga", "N", "Ga", "N", "Ga", "N"], "positions_A": [[0.0, 1.864, 1.262], [0.0, 1.864, 3.154], [1.614, 0.932, 3.785], [1.614, 0.932, 0.631], [0.0, 1.864, 6.309], [0.0, 1.864, 8.202], [1.614, 0.932, 8.833], [1.614, 0.932, 5.678], [-1.614, 4.659, 1.262], [-1.614, 4.659, 3.154], [0.0, 3.727, 3.785], [0.0, 3.727, 0.631], [-1.614, 4.659, 6.309], [-1.614, 4.659, 8.202], [0.0, 3.727, 8.833], [0.0, 3.727, 5.678], [3.228, 1.864, 1.262], [3.228, 1.864, 3.154], [4.842, 0.932, 3.785], [4.842, 0.932, 0.631], [3.228, 1.864, 6.309], [3.228, 1.864, 8.202], [4.842, 0.932, 8.833], [4.842, 0.932, 5.678], [1.614, 4.659, 1.262], [1.614, 4.659, 3.154], [3.228, 3.727, 3.785], [3.228, 3.727, 0.631], [1.614, 4.659, 6.309], [1.614, 4.659, 8.202], [3.228, 3.727, 8.833], [3.228, 3.727, 5.678]]}, "structure_after_relaxing": {"cell_A": [[6.456, 0.0, 0.0], [-3.228, 5.591, 0.0], [0.0, 0.0, 10.13]], "symbols": ["Al", "N", "Ga", "N", "Al", "N", "Ga", "N", "Al", "N", "Ga", "N", "Ga", "N", "Ga", "N", "Ga", "N", "Al", "N", "Ga", "N", "Ga", "N", "Al", "N", "Ga", "N", "Ga", "N", "Ga", "N"], "positions_A": [[-0.003, 1.863, 1.256], [-0.038, 1.843, 3.151], [1.605, 0.931, 3.768], [1.575, 0.915, 0.689], [-0.005, 1.862, 6.298], [-0.002, 1.866, 8.201], [1.605, 0.936, 8.854], [1.577, 0.951, 5.729], [-1.612, 4.66, 1.242], [-1.611, 4.662, 3.135], [-0.0, 3.725, 3.758], [0.003, 3.723, 0.71], [-1.61, 4.659, 6.309], [-1.611, 4.657, 8.265], [0.002, 3.719, 8.865], [0.001, 3.686, 5.72], [3.23, 1.86, 1.254], [3.262, 1.84, 3.209], [4.849, 0.931, 3.767], [4.882, 0.912, 0.685], [3.235, 1.86, 6.297], [3.23, 1.862, 8.261], [4.851, 0.933, 8.856], [4.882, 0.951, 5.674], [1.612, 4.663, 1.254], [1.61, 4.703, 3.155], [3.227, 3.734, 3.756], [3.225, 3.768, 0.699], [1.612, 4.665, 6.299], [1.611, 4.66, 8.255], [3.226, 3.729, 8.865], [3.229, 3.73, 5.708]]}}, "superlattice_before_relaxing": {"cell_A": [[6.456, 0.0, 0.0], [-3.228, 5.591, 0.0], [0.0, 0.0, 30.586]], "symbols": ["Al", "N", "Ga", "N", "Ga", "N", "Ga", "N", "Ga", "N", "Ga", "N", "Ga", "N", "Ga", "N", "Ga", "N", "Ga", "N", "Ga", "N", "Ga", "N", "Ga", "N", "Ga", "N", "Ga", "N", "Ga", "N", "Al", "N", "Ga", "N", "Ga", "N", "Ga", "N", "Ga", "N", "Ga", "N", "Ga", "N", "Ga", "N", "Al", "N", "Ga", "N", "Al", "N", "Ga", "N", "Al", "N", "Ga", "N", "Ga", "N", "Ga", "N", "Ga", "N", "Al", "N", "Ga", "N", "Ga", "N", "Al", "N", "Ga", "N", "Ga", "N", "Ga", "N", "Al", "N", "Ga", "N", "Al", "N", "Ga", "N", "Ga", "N", "Al", "N", "Al", "N", "Ga", "N"], "positions_A": [[0.0, 1.864, 1.266], [0.0, 1.864, 3.167], [1.608, 0.935, 3.824], [1.578, 0.953, 0.674], [0.0, 1.864, 6.4], [0.0, 1.864, 8.352], [1.612, 0.933, 8.974], [1.612, 0.933, 5.781], [-1.613, 4.66, 1.267], [-1.614, 4.659, 3.221], [-0.0, 3.721, 3.824], [0.0, 3.686, 0.674], [-1.612, 4.66, 6.398], [-1.611, 4.661, 8.357], [0.0, 3.725, 8.974], [0.0, 3.725, 5.781], [3.228, 1.863, 1.267], [3.228, 1.864, 3.221], [4.848, 0.935, 3.824], [4.878, 0.953, 0.674], [3.228, 1.862, 6.398], [3.228, 1.86, 8.357], [4.844, 0.933, 8.974], [4.844, 0.933, 5.781], [1.613, 4.66, 1.267], [1.614, 4.659, 3.221], [3.228, 3.727, 3.833], [3.228, 3.727, 0.655], [1.612, 4.66, 6.398], [1.611, 4.661, 8.357], [3.228, 3.727, 8.964], [3.228, 3.727, 5.79], [0.0, 1.864, 11.527], [0.0, 1.864, 13.428], [1.608, 0.935, 14.085], [1.578, 0.953, 10.935], [-1.613, 4.66, 11.528], [-1.614, 4.659, 13.482], [-0.0, 3.721, 14.085], [0.0, 3.686, 10.935], [3.228, 1.863, 11.528], [3.228, 1.864, 13.482], [4.848, 0.935, 14.085], [4.878, 0.953, 10.935], [1.613, 4.66, 11.528], [1.614, 4.659, 13.482], [3.228, 3.727, 14.094], [3.228, 3.727, 10.916], [-0.003, 1.863, 16.648], [-0.038, 1.843, 18.543], [1.605, 0.931, 19.16], [1.575, 0.915, 16.081], [-0.005, 1.862, 21.689], [-0.002, 1.866, 23.592], [1.605, 0.936, 24.246], [1.577, 0.951, 21.12], [-1.612, 4.66, 16.634], [-1.611, 4.662, 18.527], [-0.0, 3.725, 19.15], [0.003, 3.723, 16.102], [-1.61, 4.659, 21.701], [-1.611, 4.657, 23.657], [0.002, 3.719, 24.257], [0.001, 3.686, 21.111], [3.23, 1.86, 16.646], [3.262, 1.84, 18.601], [4.849, 0.931, 19.159], [4.882, 0.912, 16.076], [3.235, 1.86, 21.689], [3.23, 1.862, 23.652], [4.851, 0.933, 24.248], [4.882, 0.951, 21.066], [1.612, 4.663, 16.646], [1.61, 4.703, 18.547], [3.227, 3.734, 19.148], [3.225, 3.768, 16.09], [1.612, 4.665, 21.69], [1.611, 4.66, 23.647], [3.226, 3.729, 24.256], [3.229, 3.73, 21.1], [-0.003, 1.863, 26.778], [-0.038, 1.843, 28.673], [1.605, 0.931, 29.29], [1.575, 0.915, 26.211], [-1.612, 4.66, 26.764], [-1.611, 4.662, 28.657], [-0.0, 3.725, 29.279], [0.003, 3.723, 26.232], [3.23, 1.86, 26.776], [3.262, 1.84, 28.731], [4.849, 0.931, 29.289], [4.882, 0.912, 26.206], [1.612, 4.663, 26.776], [1.61, 4.703, 28.677], [3.227, 3.734, 29.278], [3.225, 3.768, 26.22]]}, "superlattice_after_relaxing": {"cell_A": [[6.456, 0.0, 0.0], [-3.228, 5.591, 0.0], [0.0, 0.0, 30.586]], "symbols": ["Al", "N", "Ga", "N", "Ga", "N", "Ga", "N", "Ga", "N", "Ga", "N", "Ga", "N", "Ga", "N", "Ga", "N", "Ga", "N", "Ga", "N", "Ga", "N", "Ga", "N", "Ga", "N", "Ga", "N", "Ga", "N", "Al", "N", "Ga", "N", "Ga", "N", "Ga", "N", "Ga", "N", "Ga", "N", "Ga", "N", "Ga", "N", "Al", "N", "Ga", "N", "Al", "N", "Ga", "N", "Al", "N", "Ga", "N", "Ga", "N", "Ga", "N", "Ga", "N", "Al", "N", "Ga", "N", "Ga", "N", "Al", "N", "Ga", "N", "Ga", "N", "Ga", "N", "Al", "N", "Ga", "N", "Al", "N", "Ga", "N", "Ga", "N", "Al", "N", "Al", "N", "Ga", "N"], "positions_A": [[-0.005, 1.861, 1.253], [-0.003, 1.863, 3.158], [1.609, 0.937, 3.812], [1.577, 0.952, 0.676], [0.0, 1.864, 6.397], [-0.0, 1.863, 8.355], [1.611, 0.933, 8.978], [1.612, 0.934, 5.777], [-1.612, 4.66, 1.263], [-1.613, 4.659, 3.219], [0.001, 3.721, 3.815], [0.001, 3.687, 0.671], [-1.613, 4.661, 6.393], [-1.612, 4.661, 8.359], [-0.001, 3.724, 8.975], [0.0, 3.725, 5.778], [3.235, 1.86, 1.248], [3.231, 1.863, 3.21], [4.847, 0.936, 3.818], [4.883, 0.952, 0.622], [3.227, 1.862, 6.396], [3.228, 1.86, 8.361], [4.844, 0.933, 8.977], [4.844, 0.934, 5.78], [1.613, 4.667, 1.255], [1.613, 4.662, 3.213], [3.227, 3.727, 3.822], [3.229, 3.731, 0.656], [1.612, 4.66, 6.395], [1.611, 4.661, 8.361], [3.228, 3.727, 8.967], [3.227, 3.727, 5.786], [-0.0, 1.864, 11.534], [0.0, 1.866, 13.438], [1.604, 0.934, 14.101], [1.578, 0.952, 10.946], [-1.612, 4.659, 11.536], [-1.612, 4.657, 13.498], [0.001, 3.719, 14.108], [-0.001, 3.685, 10.942], [3.227, 1.862, 11.539], [3.227, 1.863, 13.503], [4.851, 0.933, 14.096], [4.877, 0.953, 10.946], [1.611, 4.658, 11.533], [1.611, 4.657, 13.493], [3.226, 3.73, 14.111], [3.228, 3.727, 10.925], [-0.004, 1.862, 16.635], [-0.038, 1.842, 18.531], [1.605, 0.931, 19.154], [1.574, 0.914, 16.066], [-0.005, 1.862, 21.688], [-0.002, 1.865, 23.591], [1.605, 0.936, 24.252], [1.577, 0.951, 21.116], [-1.613, 4.659, 16.625], [-1.612, 4.661, 18.517], [-0.0, 3.724, 19.144], [0.001, 3.723, 16.085], [-1.61, 4.659, 21.702], [-1.611, 4.658, 23.658], [0.002, 3.719, 24.26], [0.0, 3.686, 21.107], [3.23, 1.859, 16.634], [3.263, 1.84, 18.591], [4.85, 0.93, 19.153], [4.881, 0.911, 16.057], [3.235, 1.859, 21.689], [3.23, 1.862, 23.654], [4.851, 0.934, 24.253], [4.882, 0.951, 21.06], [1.611, 4.663, 16.633], [1.61, 4.703, 18.535], [3.227, 3.734, 19.143], [3.225, 3.768, 16.075], [1.612, 4.665, 21.69], [1.612, 4.66, 23.648], [3.226, 3.729, 24.262], [3.229, 3.73, 21.096], [-0.003, 1.863, 26.786], [-0.038, 1.843, 28.68], [1.605, 0.931, 29.303], [1.575, 0.915, 26.217], [-1.612, 4.66, 26.773], [-1.611, 4.661, 28.665], [0.0, 3.725, 29.294], [0.003, 3.723, 26.236], [3.231, 1.86, 26.787], [3.264, 1.841, 28.742], [4.851, 0.931, 29.301], [4.882, 0.912, 26.211], [1.612, 4.663, 26.784], [1.61, 4.704, 28.685], [3.227, 3.735, 29.292], [3.225, 3.768, 26.225]]}, "run_times": ["r²SCAN+rVV10 relaxation of a strained layer in VASP, 2 runs (32 atoms): 1,230 to 1,483 s each on 16 vCPUs (AMD EPYC, Intel Xeon).", "r²SCAN and HSE06 levels of a strained layer in VASP, 2 runs (32 atoms): 2,854 to 3,445 s each on 16 vCPUs (AMD EPYC, Intel Xeon).", "r²SCAN levels of a strained layer, without and with spin–orbit coupling, in VASP, 2 runs (32 atoms): 685 to 830 s each on 16 vCPUs (Intel Xeon).", "r²SCAN relaxation of the superlattice in VASP, 2 runs (96 atoms): 1,445 to 1,769 s each on 60 vCPUs (AMD EPYC)."]}